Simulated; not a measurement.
{"formula": "PdSeS", "space_group": "P2_12_12_1", "property": "Pockels effect", "method": {"name": "r²SCAN perturbation theory for χ⁽²⁾, the Raman tensors and the Born charges, and r²SCAN+rVV10 finite displacements for the vibrations at Γ, in a clamped cell at 0 K and at low optical frequency", "program": "The DFT code, with our own scripts for combining those by Veithen, Gonze and Ghosez's formula", "known_error": "The error of these figures isn't known, since our tests against measurement counted no such run."}, "notes": ["A direction in square brackets is a lattice vector's."], "caution": "Some of these results are doubtful; see the notes after them.", "structure": {"cell": {"a": 5.621, "b": 5.73, "c": 7.647}, "sites": [["Pd", "4a", 0.0207, 0.0075, 0.4997], ["Se", "4a", 0.1239, 0.6139, 0.4061], ["S", "4a", 0.0933, 0.8838, 0.9177]], "relaxed_in": "r²SCAN+rVV10", "starting_structure": "a calculated one from the Materials Project"}, "values": {"largest_r_pm_per_V": null, "largest_n3r_pm_per_V": null, "largest_n3r_over_the_permittivity_along_the_field_pm_per_V": null}, "ground_state": {"method": "r²SCAN+rVV10", "program": "dft", "energy_above_hull_meV_per_atom": 14, "magnetic_order": "none"}, "notes_on_the_results": {"notes": ["This run failed a check, so its figures are only in these notes, as calculated, and aren't given as values. In r²SCAN+rVV10 the gap is only 0.12 eV, under our limit of 0.3 eV, below which a response of third order may be far off.", "The electrons' response keeps r²SCAN's own gap, which is about 0.3 eV on its k-mesh, though a mesh can miss the band edges. The cell is clamped, as above its acoustic resonances, so the part that a piezoelectric strain adds is left out.", "r in pm/V, with its electrons' and its ions' parts in brackets, and x, y and z along a, b and c: r₅₂ = −0.67 (−0.64, −0.04), r₄₁ = −0.67 (−0.65, −0.02), r₆₃ = −0.23 (−0.31, +0.08), and symmetry gives the rest.", "The largest coefficient for any polarisation of the light and direction of the field is 0.68 pm/V, for light polarised along [111] and a field at θ = 80° from z and φ = 44° from x. The clamped permittivity along that field is 16.9.", "Of that coefficient, taken as positive, the electrons give +0.66 pm/V and the ions +0.02. The ions' largest parts come from the vibrations at 272 cm⁻¹ (+0.03 pm/V, with its kinetic energy 51% on S, 33% on Pd and 16% on Se), 149 cm⁻¹ (+0.02 pm/V, with 49% on Pd and 44% on Se) and 188 cm⁻¹ (−0.02 pm/V, with 42% on Se, 31% on Pd and 27% on S).", "The electrons' refractive index n at low frequency is 4.028 for light polarised along a, 3.990 along b and 2.788 along c. A field E changes the refractive index n by −n³rE/2.", "The product n³r reaches 27.5 pm/V, for light polarised at θ = 61° from z and φ = 42° from x, and a field at θ = 73° from z and φ = 48° from x. There n is 3.595 and r is 0.59 pm/V, of which the electrons give +0.59 pm/V and the ions +0.01. The ions' largest part comes from the vibration at 272 cm⁻¹ (+0.03 pm/V, with its kinetic energy 51% on S, 33% on Pd and 16% on Se).", "The ratio of n³r to the clamped permittivity along the field reaches 2.07 pm/V, for light polarised at θ = 70° from z and φ = 44° from x, and a field at θ = 28° from z and φ = 46° from x. There n is 3.784, the clamped permittivity is 9.90, and r is 0.38 pm/V, of which the electrons give +0.43 pm/V and the ions −0.06. The ions' largest parts come from the vibrations at 186 cm⁻¹ (−0.04 pm/V, with its kinetic energy 45% on Se, 33% on S and 22% on Pd) and 268 cm⁻¹ (−0.03 pm/V, with 43% on S, 35% on Pd and 22% on Se).", "The remaining notes are on the crystal's structure and ground state.", "In r²SCAN+rVV10, a gap as narrow as this crystal's is often half the real one, or less."]}, "run_times": {"this_property": ["r²SCAN DFPT Raman tensors and χ⁽²⁾ with their ground state (12 atoms, 48 k-points, 384-point k-mesh for the density and further k-points of its own for the field's response): 10 min on 16 vCPUs (Intel Xeon).", "r²SCAN+rVV10 finite-difference Γ-point phonons with their ground state (12 atoms, 96 k-points): 2.7 min on 16 vCPUs (Intel Xeon).", "r²SCAN DFPT permittivity and Born charges with their ground state (12 atoms, 96 k-points, further k-points of its own for the field's response): 70 s on 16 vCPUs (Intel Xeon).", "Together these used 3.7 vCPU-hours."]}}